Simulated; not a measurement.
{"formula": "SnSb4Te7", "space_group": "P-3m1", "property": "lattice thermal conductivity", "of": {"temperature_K": 600}, "method": {"name": "the phonons' Boltzmann equation with three-phonon, four-phonon and isotope scattering, and wave-like tunnelling between branches, on forces from r²SCAN+rVV10", "program": "The DFT code, phono3py 4.13 and FourPhonon 1.3, with our own scripts for the force constants", "known_error": "In our tests near 300 K, some in PBEsol, crystals that were too anharmonic for this method or had imaginary modes came out at 0.3 to 4 times the measured value."}, "notes": ["The crystal is taken as perfectly ordered, and any mixing of its elements on one kind of site, as in a solid solution, would usually lower the conductivity, and greatly if their masses differ widely.", "An element's sites are numbered in the order in which the structure lists them.", "Wavevectors q are in the reciprocal axes of the conventional cell.", "The values leave out spin–orbit coupling.", "The remaining notes are on the crystal's structure and ground state.", "The ground state's two gaps alone don't show whether spin–orbit coupling has inverted the bands.", "Without spin–orbit coupling, a narrow gap in r²SCAN+rVV10 of a compound of Sb, Te, Hg or Tl can be too wide as well as too narrow.", "With spin–orbit coupling a gap in r²SCAN+rVV10 is usually too narrow, unless the bands are inverted, so it needn't be nearer the real one than the gap without."], "caution": "Some of these results are doubtful; see the notes after them.", "structure": {"cell": {"a": 4.316, "c": 24.254}, "sites": [["Sn", "1a", 0, 0, 0], ["Sb", "2d", "1/3", "2/3", 0.1598], ["Sb", "2d", "1/3", "2/3", 0.4191], ["Te", "1b", 0, 0, 0.5], ["Te", "2c", 0, 0, 0.2286], ["Te", "2d", "1/3", "2/3", 0.6505], ["Te", "2d", "1/3", "2/3", 0.9221]], "relaxed_in": "r²SCAN+rVV10", "starting_structure": "a calculated one from the Alexandria database"}, "values": {"conductivity_W_per_m_K": null}, "ground_state": {"method": "r²SCAN+rVV10", "program": "dft", "energy_above_hull_meV_per_atom": 0, "magnetic_order": "none"}, "notes_on_the_results": {"notes": ["The conductivity isn't settled, since in displacements as large as thermal motion's at 600 K the cubic forces are 30.4% of the harmonic ones, and we trust force constants of the lattice at rest only up to 30%. The fitted force constants give no imaginary phonon.", "Its phonons' widths are on average 8.2% of their frequencies, where we trust this perturbation theory only up to 8%. Much of the heat would pass by tunnelling between modes, which this method overestimates in a crystal of weakly bound layers, chains or molecules. The solution itself came to 0.72 W/(m K), as a mean over directions. That and the figures below may be far off, and count as no values. In our tests, crystals that were too anharmonic mostly came out at 0.4 to 0.9 times their measured conductivities, but CuI at 4 times. The force constants were fitted to the forces in 90 randomly displaced supercells, without the long-range forces of Born charges, which couldn't be calculated.", "By direction, the solution came to 0.91 W/(m K) in the plane of a and b, and 0.35 along c. The lowest isn't settled, since much of it is tunnelling between modes, which this method overestimates across weakly bound layers or chains.", "The heat capacity is 1.27 MJ/(m³ K). In displacements as large as classical thermal motion's, the cubic forces are 30% of the harmonic ones. The strongest bonds set that figure, which says little of a loosely held atom. Over all the modes, most of which carry little heat, the phonons' widths are on average 8.2% of their frequencies. Four-phonon collisions make 16% of the scattering of those that carry the heat.", "Half of the heat is carried by phonons below 33 cm⁻¹, and nine tenths below 108, in a spectrum that reaches 169. Half is carried by free paths of over 4.7 nm, in modes that hold 2.6% of the heat capacity. Half is carried by phonons that are faster than 1.4 km/s, and half by those that live longer than 3.6 ps. These medians follow whichever modes still carry the heat, so more scattering can raise them.", "By frequency, in steps of 20 cm⁻¹ from zero, the shares of the heat are 28, 31, 15, 7, 7, 6 and 4%, with 1% above 140. By branch, counted from the lowest at each wavevector, the first 6 carry 19, 14, 9, 8, 11 and 6%, and the other 30 together 33%.", "These are the 8 modes with the largest shares of the heat on this mesh of 675 wavevectors, each with its number of equivalent wavevectors, its frequency, speed and lifetime, and their joint share: branch 2 at q = (1/15, 0, 0), ×6, 11 cm⁻¹, 2.0 km/s, 21 ps, 3.5%; branch 5 at q = (1/15, 0, 0), ×6, 19 cm⁻¹, 3.0 km/s, 9.9 ps, 3.5%; branch 5 at q = (0, 1/15, 1/3), ×6, 21 cm⁻¹, 2.4 km/s, 12 ps, 2.5%; branch 1 at q = (1/15, 0, 1/3), ×6, 10 cm⁻¹, 1.2 km/s, 50 ps, 2.5%; branch 3 at q = (0, 0, 1/3), ×2, 11 cm⁻¹, 2.2 km/s, 45 ps, 2.4%; branch 1 at q = (1/15, 0, 0), ×6, 11 cm⁻¹, 1.9 km/s, 16 ps, 2.3%; branch 1 at q = (0, 1/15, 1/3), ×6, 13 cm⁻¹, 2.0 km/s, 14 ps, 1.8%; branch 2 at q = (1/15, 0, 1/3), ×6, 10 cm⁻¹, 1.3 km/s, 31 ps, 1.7%. The modes nearest Γ also stand for the longer waves that the mesh misses, so their shares, and those of the lowest frequencies, depend on the mesh. The four-phonon rates are sampled at random, so the lifetime and share of a mode that is scattered mostly that way can be far off.", "It would be 16% higher without four-phonon scattering, the same with one isotope of each element, and 1% lower by relaxation times, which treat every collision as resisting the flow. Tunnelling between modes gives 36% of it, or 0.26 W/(m K), which is left out of the shares of the heat above. Our own correction for the longest sound waves, which phono3py's mesh samples poorly, gives 6% of the conductivity. In grains of 100 nm, whose walls scatter every phonon, it is 0.67 W/(m K), or 93% as much. That includes 0.26 W/(m K) of tunnelling, which was calculated again with the walls' scattering added to the modes' widths. Of the heat in those grains, tunnelling aside, half is carried below 37 cm⁻¹ and nine tenths below 113, and the lowest three branches carry 38%. Tunnelling isn't calculated again for the mean values without four-phonon scattering and with one isotope of each element, but is held at 0.26 W/(m K).", "By the fitted force constants, the lowest optical mode at Γ is 15 cm⁻¹, moving the atoms mostly perpendicular to c, with 47% of its kinetic energy on Te (19% on Te3 and 10% on Te4) and 45% on Sb (30% on Sb2 and 15% on Sb1); and the lowest mode of the waves that double the cell, at A, is 10 cm⁻¹, moving the atoms mostly perpendicular to c, with 52% of its kinetic energy on Te (27% on Te4 and 25% on Te2), 32% on Sb (32% on Sb1) and 16% on Sn. Under 40 cm⁻¹ the fit can be off by tens of cm⁻¹, and can hide a weak instability. A mode can be low because its atoms are heavy, so these shares needn't show which atom is held most loosely.", "At 600 K its phonons are strongly damped. Heat then also shifts their frequencies, which is left out, and can change the value by a third or more.", "A separate calculation of its harmonic spectrum, by frozen waves, found no imaginary mode at its own wavevectors.", "The remaining notes are on the crystal's structure and ground state.", "Learned potentials relaxed some other structures of this formula and put them higher, and DFT didn't calculate them, so one may still be lower."]}, "run_times": {"this_property": ["Drawing of randomly displaced supercells: 1 s on 4 vCPUs (AMD EPYC).", "r²SCAN+rVV10 single point, 94 runs: from 11 s (36 atoms, 12 k-points) to 72 s (60 atoms, 12 k-points) on 16 vCPUs, summing to 47 min.", "phono3py and FourPhonon, phonon Boltzmann transport with three-phonon scattering and randomly sampled four-phonon processes, after a fit of force constants to given forces (12 atoms, 675 three-phonon q-points): 3.2 min on 16 vCPUs (Intel Xeon).", "Together these used 13 vCPU-hours."]}}